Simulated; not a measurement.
{"formula": "V3PtN", "space_group": "C2/m", "property": "relaxed structure and formation energy", "method": {"name": "r²SCAN", "program": "dft", "known_error": "On magnetic metals in our tests, it missed measured formation enthalpies by 0.08 eV per atom and volumes by 2% on average. Its competing phases and elements may have used any of our builds. Put on one zero, their energies agreed within 0.13 meV per atom in nine of ten, but about one magnetic run in fifty ended in another state."}, "notes": ["A learned potential took the relaxation's first steps, and DFT finished it. No distortion of lower symmetry was looked for, except any that an order of spins or orbitals brings, so the crystal may be unstable against one.", "The values with spin–orbit coupling rest on a further run, with no atom moved and the spins started along c. All the others leave it out.", "The hull is built from a list of measured and predicted phases of these elements, in the same method. Most of those were relaxed by a learned potential and then loosely by DFT, which in a few left the potential's cell as it was.", "In our tests the cohesive energies of 22 transition metals missed by 0.4 eV per atom on average, and a compound carries its elements' errors in proportion.", "The states at the Fermi level are averaged over about 0.1 eV.", "A label such as V1 counts that element's sites, in the structure's order.", "The formation energy is relative to bcc V, fcc Pt and N₂ molecules.", "r²SCAN can give a metal moments that are too large, or that the real one lacks, and can choose the wrong order."], "caution": "Some of these results are doubtful; see the notes after them.", "values": {"formation_energy_eV_per_atom": -0.839, "energy_above_hull_meV_per_atom": 91, "cohesive_energy_eV_per_atom": 5.74, "band_gap_eV": 0.0, "states_at_fermi_level_per_eV_per_atom": 0.76, "unenhanced_sommerfeld_coefficient_mJ_per_K2_per_mol_of_atoms": 1.78, "density_g_per_cm3": 10.06, "volume_Å3_per_atom": 11.94, "magnetic_order": "antiferromagnetic", "kind_of_order_is_decided_in_this_method": true, "net_moment_μB_per_formula_unit": 0.0, "formation_energy_with_spin_orbit_eV_per_atom": -0.839, "band_gap_with_spin_orbit_eV": 0.0, "states_at_fermi_level_with_spin_orbit_per_eV_per_atom": 0.76, "dimensions_of_bonding": 3, "is_polar": false, "nearest_neighbours_Å": {"V–N": 1.96, "V–Pt": 2.67}, "neighbours": {"V1": "2 N at 1.96 Å (90° apart), 10 V at 2.58 to 2.83 Å and 2 Pt at 2.81 Å", "V2": "1 N at 1.99 Å, 7 V at 2.65 to 2.84 Å and 5 Pt (2 at 2.68, 2 at 2.72 and 1 at 2.76 Å)", "V3": "3 N (2 at 1.98 and 1 at 2.00 Å), 1 Pt at 2.67 Å and 11 V at 2.70 to 2.84 Å", "Pt": "8 V at 2.67 to 2.81 Å and 4 Pt (2 at 2.78 and 2 at 2.87 Å) [anticuboctahedron]", "N": "6 V at 1.96 to 2.00 Å [NV₆ octahedron]"}, "lowest_mixture_of_other_formulas": [{"formula": "V2N", "space_group": "P-31m", "share_of_atoms": 0.6, "formation_energy_eV_per_atom": -1.094, "structure_is_from": "the Materials Project"}, {"formula": "VPt", "space_group": "Pmma", "share_of_atoms": 0.4, "formation_energy_eV_per_atom": -0.678, "structure_is_from": "the Materials Project"}], "energy_above_that_mixture_meV_per_atom": 88}, "structure": {"cell": {"a": 10.142, "b": 2.784, "c": 9.661, "beta": 118.89}, "sites": [["V", "4i", 0.1139, 0, 0.1404], ["V", "4i", 0.1275, 0, 0.6363], ["V", "4i", 0.3724, 0, 0.1072], ["Pt", "4i", 0.3848, 0, 0.6066], ["N", "4i", 0.2554, 0, 0.8706]], "relaxed_in": "r²SCAN", "before_relaxation": {"source": "a calculated one from the Alexandria database", "space_group": "C2/m", "cell": {"a": 10.21, "b": 2.812, "c": 9.669, "beta": 118.87}, "sites": [["V", "4i", 0.1146, 0, 0.1411], ["V", "4i", 0.1273, 0, 0.6367], ["V", "4i", 0.3712, 0, 0.1081], ["Pt", "4i", 0.3846, 0, 0.6054], ["N", "4i", 0.2555, 0, 0.87]]}}, "notes_on_the_results": {"notes": ["Through its 2 N, V1 shares an edge with 1 V, and corners with 8 V (V–N–V 90 to 177°). Through its 1 N, V2 shares corners with 5 V (V–N–V 91 to 177°). Through its 3 N, V3 shares edges with 3 V, and corners with 9 V (V–N–V 89 to 177°). That count leaves out Pt.", "The crystal lies 91 meV per atom above another structure of this formula, one built by analogy with a form of Mn₃PtN, in space group Pm-3m. That structure has a formation energy of −0.930 eV per atom and 12.2 Å³ per atom, and is listed with 5 atoms in its primitive cell. On its own mesh of k-points, that structure's gap is zero in r²SCAN (a full calculation may find another magnetic order, and a gap that differs by about 1 eV)."]}, "run_times": {"relaxation_and_ground_state": ["The learned potential PET-OMat, first guess at the structure, which DFT may not use (10 atoms): 11 s on 4 vCPUs (AMD EPYC).", "r²SCAN single point, 4 runs (10 atoms): from 17 s (300 k-points, light settings) to 31 s (108 k-points, spin-polarised) on 4 vCPUs (Intel Xeon), summing to 95 s.", "r²SCAN single point, 12 runs: from 14 s (10 atoms, 300 k-points, spin-polarised, light settings) to 77 s (20 atoms, 400 k-points, spin-polarised) on 16 vCPUs (Intel Xeon), summing to 5.9 min.", "r²SCAN relaxation, 5 runs (spin-polarised): from 53 s (10 atoms, 400 k-points, 7 steps) to 2.4 min (20 atoms, 168 k-points, 6 steps) on 16 vCPUs (Intel Xeon), summing to 7.6 min.", "r²SCAN single point with band energies, 2 runs (20 atoms, 400 k-points, spin-polarised): 2.4 min (bands at 259 k-points) and 2.8 min (bands at 258 k-points) on 16 vCPUs (Intel Xeon).", "r²SCAN single point with density of states (20 atoms, 90 k-points, 720-point k-mesh for the density of states, spin-polarised): 78 s on 16 vCPUs (Intel Xeon).", "r²SCAN+SOC single point with density of states (20 atoms, 90 k-points, 720-point k-mesh for the density of states): 6.0 min on 16 vCPUs (Intel Xeon).", "Together these used 7.1 vCPU-hours."]}}